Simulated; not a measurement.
{"material": "amorphous SiO₂/largely crystalline HfO₂ with an oxide layer of 75% Yb and 25% Ba", "family": "dipole layers between amorphous silica and largely crystalline hafnia", "design": {"dopant": "Ba", "codopant": "Yb", "share": 75}, "added_cations_1e14_per_cm2": {"Ba": 1.81, "Yb": 5.44}, "method": "Learned potentials made this structure. NEP89 quenched the two films, and PET-MAD relaxed them, and then, with every mass set to 25 u, melted the middle of the stack at 5000 K, held it at 3200 K for 4.5 ps, cooled it to 1400 K in 9 ps and then to 100 K, and relaxed it. r²SCAN in VASP at 420 eV (PAW, Γ point, dipole correction) then relaxed it for up to 12 steps, towards 0.12 eV/Å. Atoms tagged 0 stayed where the potentials put them, and those tagged 2 moved as one body. A threshold shift is the vacuum step of a blank, which is the same stack with a layer of HfO₂, less this stack's. The learned potential is poor for open 4f shells, so it melted Lu in place of Yb, and only the DFT relaxation tells the two apart. There Yb is trivalent, with its 4f electrons held in the core, so their levels are left out of the gap. Our DFT code has no PAW file of Eu, Gd or Yb with 4f in the core, so VASP calculated these cells. The undoped ones are our DFT code's.", "check_against_measurements": "This method missed its check: for six elements, differences between mean shifts were 0.32 V off, where 0.25 was allowed and predicting no change gives 0.44. That supports a large change's direction, and not its size. The other quantities are unchecked. No measured shift was compared for Ba. No measured shift was compared for Yb.", "limits": "There is no silicon channel, gate metal or fixed charge, and the layer was put at the interface by hand. The potentials have no explicit long-range electrostatics. PET-MAD's energies favour large dipoles more than r²SCAN's do, so it probably exaggerates differences between layers. The slab's free faces can set its gap. The melt's height is fixed by an assumed volume for each oxide, which the added thickness mostly repeats.", "note": "This is one small glass. Its step scatters from glass to glass by 0.6 to 1.2 V, depending on the layer, so only the mean of many is a prediction. A state's shares are of its weight inside VASP's PAW spheres, and another division would give other shares.", "zero_of_the_shifts": "The blank only adds HfO₂ to HfO₂, which should shift nothing, yet its vacuum step lies 0.26 ± 0.05 V from that of the stack with no layer, for an unknown cause. So the zero of these shifts is unsure by about that much, and those from the blank were mostly more negative than the measured ones.", "threshold_shift_of_all_cells_V": {"mean": -0.688, "standard_error": 0.084, "cells": 128, "mean_from_the_stack_with_no_layer": -0.423}, "r2SCAN": {"vacuum_step_hafnia_less_silica_eV": -1.255, "slab_gap_eV": 4.023, "highest_filled_state_shares": {"O": 0.91, "Si": 0.0, "Hf": 0.0, "Ba": 0.0, "Yb": 0.08}, "lowest_empty_state_shares": {"O": 0.18, "Si": 0.0, "Hf": 0.67, "Ba": 0.01, "Yb": 0.14}, "threshold_shift_V": -0.607, "largest_force_left_eV_per_angstrom": 0.273, "dopants": {"Ba": {"effective_coordination_number": 5.56, "oxygen_bond_angstrom": 2.774, "share_of_its_oxygens_on_Si": 0.67, "share_of_its_oxygens_on_Hf": 0.33}, "Yb": {"effective_coordination_number": 5.04, "oxygen_bond_angstrom": 2.19, "share_of_its_oxygens_on_Si": 0.46, "share_of_its_oxygens_on_Hf": 0.65}}, "Si_O_Si_bridges": 41, "oxygens_on_one_Si": 14, "O_O_bonds": 0}, "structure_from_the_learned_potentials": {"cell_angstrom": [10.5, 10.5, 29.0], "elements": "O O O O Si O Si O O O O O Si O O Si Si Si O Si Si O O O Si O Si O O Si O O O Si O O O O O Si Si O O Si O O O O O Si Si O O O O O O Si Si O Si O O O Si Si O O Si O O Si O Hf Hf O O O O O O O O O O O O Hf O O Hf Hf O O O Hf Hf O O Hf O Hf Hf O Hf Hf Hf Hf O O Hf O Hf O O O O O O O O O O Hf O O O O Hf Hf Hf Hf O O O O Hf O Hf O O Hf O O O O O Ba O Yb O O Yb O Ba Yb O O O O Yb Yb Yb", "tags": "0100111100100001010001101111000100100000111011001000101111110001101011012121122222111221122212221112111211211122221211112111212221121222222121111111111111111111111", "positions_angstrom": [[7.958, 3.794, 7.512], [6.166, 8.5, 9.86], [5.118, 6.359, 5.212], [9.864, 5.05, 5.961], [2.888, 9.706, 9.429], [0.956, 2.908, 9.739], [3.87, 5.182, 10.032], [5.96, 10.162, 11.986], [9.252, 0.925, 7.663], [0.346, 1.408, 5.53], [4.465, 4.33, 11.325], [6.62, 9.999, 7.526], [1.799, 3.466, 8.474], [5.679, 4.941, 7.3], [5.818, 0.955, 5.353], [9.983, 9.104, 15.038], [1.825, 1.175, 6.208], [6.385, 7.001, 10.453], [1.164, 7.209, 6.419], [4.845, 2.131, 5.903], [5.746, 4.946, 5.668], [6.329, 3.516, 9.615], [3.818, 0.87, 13.249], [1.703, 10.051, 6.213], [0.973, 1.408, 10.419], [5.172, 6.11, 9.712], [8.358, 4.553, 13.106], [8.203, 0.838, 12.358], [5.318, 7.782, 7.541], [0.31, 5.913, 6.993], [3.46, 8.271, 5.867], [0.974, 1.667, 12.008], [8.858, 8.914, 8.692], [5.643, 9.071, 8.475], [2.646, 8.69, 10.702], [2.117, 8.838, 8.292], [7.311, 4.863, 5.203], [4.976, 3.59, 5.151], [1.847, 2.175, 7.496], [2.095, 8.552, 6.693], [9.245, 7.437, 9.26], [7.152, 4.297, 12.017], [7.666, 0.291, 9.924], [9.296, 1.217, 6.034], [0.802, 9.56, 15.874], [3.277, 4.039, 9.009], [4.357, 10.012, 8.793], [9.771, 6.56, 8.018], [7.945, 6.668, 9.917], [6.4, 3.652, 7.984], [5.002, 7.804, 5.941], [8.697, 2.614, 5.457], [0.083, 7.465, 10.32], [8.28, 0.032, 5.484], [10.258, 0.426, 9.954], [5.616, 2.233, 12.002], [2.548, 6.078, 10.387], [8.975, 0.031, 9.009], [5.393, 0.884, 12.914], [8.532, 9.671, 15.456], [6.719, 10.214, 5.888], [3.318, 1.574, 5.63], [5.481, 2.404, 7.413], [8.302, 8.765, 11.679], [7.54, 10.18, 11.477], [8.514, 4.124, 6.015], [2.317, 0.638, 9.884], [6.064, 8.851, 5.264], [5.966, 3.568, 11.206], [9.599, 5.301, 12.452], [1.253, 4.799, 7.725], [1.691, 7.357, 10.903], [6.243, 2.485, 22.025], [9.331, 9.508, 19.759], [7.707, 2.483, 23.418], [9.817, 2.384, 17.888], [0.138, 9.493, 18.28], [0.989, 5.986, 22.028], [0.99, 9.49, 22.025], [0.992, 2.489, 22.035], [8.965, 9.499, 21.827], [3.754, 7.739, 23.784], [2.142, 6.312, 18.288], [10.211, 1.527, 15.427], [4.391, 5.528, 14.62], [6.56, 4.231, 23.847], [3.717, 9.5, 21.828], [6.227, 0.995, 18.559], [2.354, 4.172, 19.701], [3.752, 4.237, 23.794], [5.13, 7.734, 22.318], [7.712, 5.982, 23.416], [6.959, 7.131, 16.557], [1.315, 7.738, 23.837], [8.968, 2.486, 21.835], [5.124, 0.736, 22.317], [6.105, 4.222, 18.231], [10.301, 0.811, 20.244], [9.748, 6.392, 17.847], [10.374, 0.739, 22.32], [7.196, 2.86, 19.202], [8.584, 5.965, 16.151], [6.202, 7.639, 18.406], [6.565, 7.734, 23.843], [3.554, 5.864, 19.698], [6.622, 10.067, 15.659], [7.712, 9.487, 23.414], [3.539, 2.5, 19.597], [5.932, 9.63, 17.644], [7.872, 8.134, 19.33], [2.462, 5.986, 23.414], [6.239, 9.485, 22.028], [2.46, 2.487, 23.422], [9.0, 4.238, 23.791], [9.866, 4.284, 19.968], [1.308, 0.736, 23.846], [4.741, 5.831, 17.862], [10.249, 7.686, 20.251], [10.312, 9.489, 13.507], [2.457, 7.442, 15.864], [8.999, 0.735, 23.792], [2.084, 1.949, 18.312], [7.139, 5.763, 19.068], [8.707, 2.744, 16.035], [6.557, 0.736, 23.843], [4.892, 0.951, 20.091], [3.75, 0.739, 23.79], [1.311, 4.24, 23.849], [10.377, 7.739, 22.315], [9.027, 2.331, 19.748], [3.364, 5.804, 16.285], [10.376, 4.235, 22.323], [7.925, 0.472, 19.462], [8.967, 5.988, 21.831], [9.004, 7.74, 23.784], [3.719, 5.984, 21.831], [2.461, 9.49, 23.412], [3.717, 2.491, 21.836], [5.124, 4.232, 22.322], [2.235, 4.232, 16.244], [6.241, 5.982, 22.032], [8.984, 6.186, 19.709], [4.878, 7.477, 19.967], [7.295, 4.294, 16.612], [9.859, 4.396, 16.225], [7.814, 5.706, 14.209], [4.861, 2.581, 18.011], [2.807, 9.061, 13.834], [8.663, 3.178, 13.956], [0.975, 4.089, 17.96], [9.872, 7.456, 15.225], [6.17, 0.968, 14.342], [0.66, 0.783, 17.262], [6.128, 6.923, 12.019], [2.998, 3.302, 13.458], [9.721, 7.435, 12.537], [4.873, 4.265, 20.083], [5.466, 8.745, 14.739], [7.252, 1.364, 16.758], [1.38, 7.29, 12.463], [5.946, 6.816, 14.083], [9.883, 1.224, 13.315], [0.874, 7.738, 17.258]]}, "structure_after_r2SCAN": {"cell_angstrom": [10.5, 10.5, 29.0], "elements": "O O O O Si O Si O O O O O Si O O Si Si Si O Si Si O O O Si O Si O O Si O O O Si O O O O O Si Si O O Si O O O O O Si Si O O O O O O Si Si O Si O O O Si Si O O Si O O Si O Hf Hf O O O O O O O O O O O O Hf O O Hf Hf O O O Hf Hf O O Hf O Hf Hf O Hf Hf Hf Hf O O Hf O Hf O O O O O O O O O O Hf O O O O Hf Hf Hf Hf O O O O Hf O Hf O O Hf O O O O O Ba O Yb O O Yb O Ba Yb O O O O Yb Yb Yb", "tags": "0100111100100001010001101111000100100000111011001000101111110001101011012121122222111221122212221112111211211122221211112111212221121222222121111111111111111111111", "positions_angstrom": [[7.958, 3.794, 7.512], [6.166, 8.513, 9.861], [5.118, 6.359, 5.212], [9.864, 5.05, 5.961], [2.889, 9.706, 9.429], [0.934, 2.914, 9.718], [3.866, 5.197, 10.0], [5.923, 10.194, 11.969], [9.252, 0.925, 7.663], [0.346, 1.408, 5.53], [4.446, 4.364, 11.309], [6.62, 9.999, 7.526], [1.799, 3.466, 8.474], [5.679, 4.941, 7.3], [5.818, 0.955, 5.353], [10.088, 9.222, 14.9], [1.825, 1.175, 6.208], [6.38, 7.009, 10.437], [1.164, 7.209, 6.419], [4.845, 2.131, 5.903], [5.746, 4.946, 5.668], [6.331, 3.547, 9.605], [3.79, 0.95, 13.208], [1.703, 10.051, 6.213], [0.983, 1.42, 10.398], [5.173, 6.119, 9.684], [8.412, 4.608, 12.966], [8.172, 0.848, 12.362], [5.318, 7.782, 7.541], [0.31, 5.913, 6.993], [3.46, 8.271, 5.867], [1.016, 1.707, 11.98], [8.858, 8.914, 8.692], [5.643, 9.071, 8.475], [2.626, 8.693, 10.703], [2.117, 8.838, 8.292], [7.311, 4.863, 5.203], [4.976, 3.59, 5.151], [1.847, 2.175, 7.496], [2.095, 8.552, 6.693], [9.24, 7.437, 9.252], [7.123, 4.342, 12.001], [7.666, 0.291, 9.927], [9.296, 1.217, 6.034], [0.901, 9.707, 15.734], [3.28, 4.032, 8.995], [4.357, 10.012, 8.793], [9.771, 6.56, 8.018], [7.937, 6.675, 9.905], [6.4, 3.652, 7.984], [5.002, 7.804, 5.941], [8.697, 2.614, 5.457], [0.073, 7.492, 10.306], [8.28, 0.032, 5.484], [10.262, 0.433, 9.958], [5.607, 2.254, 11.926], [2.538, 6.099, 10.309], [8.977, 0.032, 9.014], [5.365, 0.947, 12.87], [8.628, 9.82, 15.251], [6.719, 10.214, 5.888], [3.318, 1.574, 5.63], [5.481, 2.404, 7.413], [8.263, 8.766, 11.716], [7.514, 10.186, 11.482], [8.514, 4.124, 6.015], [2.32, 0.643, 9.865], [6.064, 8.851, 5.264], [5.946, 3.609, 11.184], [9.634, 5.298, 12.225], [1.253, 4.799, 7.725], [1.672, 7.345, 10.881], [6.283, 2.651, 21.818], [9.362, 9.661, 19.572], [7.748, 2.649, 23.211], [9.908, 2.552, 17.732], [0.128, 9.643, 18.082], [1.03, 6.151, 21.821], [1.031, 9.656, 21.818], [1.033, 2.654, 21.828], [9.006, 9.664, 21.62], [3.794, 7.905, 23.577], [2.285, 6.517, 18.126], [10.322, 1.662, 15.304], [4.517, 5.636, 14.574], [6.6, 4.397, 23.64], [3.757, 9.666, 21.622], [6.301, 1.15, 18.38], [2.461, 4.352, 19.492], [3.793, 4.403, 23.588], [5.17, 7.9, 22.112], [7.753, 6.148, 23.21], [7.072, 7.242, 16.371], [1.356, 7.904, 23.63], [9.009, 2.652, 21.629], [5.164, 0.902, 22.11], [6.195, 4.364, 18.036], [10.348, 0.958, 20.046], [9.898, 6.448, 17.696], [10.414, 0.904, 22.113], [7.271, 3.008, 19.002], [8.704, 6.062, 16.018], [6.292, 7.764, 18.211], [6.606, 7.899, 23.636], [3.669, 6.026, 19.515], [6.71, 10.178, 15.525], [7.753, 9.653, 23.207], [3.627, 2.674, 19.402], [6.033, 9.762, 17.498], [7.962, 8.254, 19.114], [2.503, 6.151, 23.207], [6.28, 9.651, 21.822], [2.501, 2.653, 23.215], [9.04, 4.403, 23.584], [9.942, 4.429, 19.806], [1.349, 0.901, 23.639], [4.857, 5.988, 17.692], [10.304, 7.854, 20.059], [10.422, 9.534, 13.356], [2.47, 7.53, 15.67], [9.04, 0.901, 23.585], [2.156, 2.119, 18.156], [7.247, 5.895, 18.858], [8.804, 2.859, 15.89], [6.597, 0.902, 23.636], [4.957, 1.128, 19.902], [3.791, 0.904, 23.584], [1.352, 4.405, 23.642], [10.418, 7.904, 22.108], [9.086, 2.476, 19.565], [3.425, 5.948, 16.165], [10.417, 4.401, 22.116], [7.968, 0.634, 19.319], [9.007, 6.154, 21.624], [9.045, 7.905, 23.577], [3.76, 6.149, 21.624], [2.502, 9.656, 23.205], [3.758, 2.656, 21.63], [5.165, 4.398, 22.115], [2.324, 4.369, 16.133], [6.281, 6.147, 21.825], [9.067, 6.338, 19.525], [4.989, 7.629, 19.785], [7.418, 4.411, 16.446], [9.972, 4.508, 16.02], [7.999, 5.849, 14.048], [4.946, 2.742, 17.817], [2.866, 9.106, 13.655], [8.719, 3.25, 13.838], [1.023, 4.236, 17.813], [9.96, 7.584, 15.159], [6.14, 1.086, 14.294], [0.732, 0.924, 17.131], [6.108, 6.934, 11.998], [2.96, 3.369, 13.464], [9.714, 7.427, 12.521], [4.968, 4.424, 19.893], [5.534, 8.857, 14.661], [7.365, 1.477, 16.613], [1.372, 7.23, 12.439], [6.069, 6.926, 14.069], [9.911, 1.245, 13.22], [0.959, 7.888, 17.132]]}, "run_times": ["melt and quench of 2 cells with the learned potential PET-MAD, 64 runs (163 atoms): 3,443 to 9,035 s each on 4 vCPUs (AMD EPYC, Intel Xeon).", "r²SCAN relaxation in VASP, 128 runs (163 atoms): 1,469 to 5,126 s each on 16 vCPUs (AMD EPYC, Intel Xeon).", "HSE06 single point in VASP, 4 runs (163 atoms): 1,320 to 2,649 s each on 16 vCPUs (AMD EPYC, Intel Xeon)."]}